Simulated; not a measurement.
{"material": "Pt₃Sn on Ge(001)", "family": "metallic compounds on silicon and germanium", "design": {"semiconductor": "Ge", "face": "(001)", "contact": "Pt3Sn"}, "name": "Pt₃Sn on Ge(001)", "semiconductor": "Ge", "semiconductor_face": "(001)", "contact": "Pt3Sn", "contact_structure": "relaxed from COD 1523555", "contact_space_group": "Pm-3m", "spin": "none, so any magnetic order is left out", "terminating_element": null, "segregated_element": null, "method": "Periodic cells of alternating semiconductor and contact, each with two interfaces and its own orientation of the contact, which takes the strain. The learned potential PET-MAD chose each cell's endings and arrangement. Our DFT code then relaxed all but the semiconductor's middle in r²SCAN (PAW, 480 eV). A barrier joins r²SCAN's Fermi level to the bulk's HSE06 band edges through the electrostatic potential in that middle, with spin–orbit coupling in the valence edge. It and the interface energy are means of the cell's two interfaces. The interface energy is against the bulk semiconductor and the strained contact, whose strain energy is the learned potential's, at the chemical potentials given, and against the pure element for any added atoms. A relaxation has settled once its forces are under 0.12 eV/Å and the next step promises under 0.03 eV, or once they are under 0.35 eV/Å and two steps have gained under 0.03 eV.", "check_against_measurements": {"summary": "This method failed its comparison with measurements on such contacts. Against published barriers of 12 compound contacts on Si and Ge, half of them sputtered nitrides and most with one reading, it was 0.30 eV off (root mean square). The difference between two contacts was 0.36 eV off, which is worse than the 0.26 eV of predicting none, and had the right sign in only 7 of 18 pairs that differ by 0.2 eV or more. Three of the nitrides, including the worst miss, had an amorphous layer at the interface, which the calculation lacks, but it fails without them too. SiGe and interface energies are unchecked. So these values are this method's, and aren't known to be a real contact's.", "properties": {}}, "known_limit": "In the comparison with measurements, six of the seven contacts on Ge whose electron barriers were calculated under 0.35 eV measure 0.49 to 0.60 eV. So a low calculated electron barrier on Ge, or a high one for holes, is probably not a real contact's.", "notes": ["every interface is clean and at 0 K; the search lets the outer 3 to 4 Å of each crystal mix, which for a reactive metal can take up most or all of the contact, as that may be only 11 Å thick", "the search is short and can miss the lowest arrangement, and the barriers have no image lowering or band bending", "the k-mesh is shifted to leave out the zone's centre, so states at a band's very edge aren't sampled; a negative barrier means that the Fermi level lies in the band, and its size is rough", "VASP supplied the band edges' small steps from the k-mesh to the true extrema, and the spin–orbit shift"], "caution": "Some of these results are doubtful; see the notes after them.", "electron_barrier_eV": 0.73, "hole_barrier_eV": -0.07, "hse06_band_gap_eV": 0.65, "interface_energy_J_per_m2": -0.12, "values_are": "means over the cells", "cells_without_a_result": 0, "barrier_standard_error_eV": 0.08, "barrier_standard_error_is": "from the 0.14 eV by which such a contact's cells usually scatter", "chemical_potentials_against_the_elements_eV": {"Ge": 0.0, "Pt": -0.28, "Sn": -0.85}, "cells": [{"contact_face": "(100)", "contact_strains_percent": [-0.3, -0.3], "area_angstrom2": 80.5, "formula": "Ge91Pt56Sn15", "electron_barrier_eV": 0.74, "hole_barrier_eV": -0.08, "interface_energy_J_per_m2": -0.24, "k_mesh": [4, 4, 1], "largest_force_eV_per_angstrom": 0.051, "relaxation_settled": true, "thickest_mixed_layer_angstrom": 4.5, "contact_atoms": 71, "contact_atoms_over_3.6_angstrom_from_the_semiconductors": 31, "structure_from_the_learned_potential": {"lattice_angstrom": [[4.013, 8.027, 0.0], [-8.027, 4.013, 0.0], [-2.033, 5.206, 40.291]], "species": ["Sn", "Sn", "Sn", "Sn", "Sn", "Pt", "Pt", "Pt", "Ge", "Pt", "Pt", "Ge", "Ge", "Pt", "Ge", "Pt", "Pt", "Ge", "Pt", "Ge", "Ge", "Ge", "Ge", "Pt", "Pt", "Ge", "Ge", "Pt", "Pt", "Pt", "Ge", "Pt", "Ge", "Ge", "Ge", "Ge", "Ge", "Ge", "Ge", "Ge", "Ge", "Ge", "Ge", "Ge", "Ge", "Ge", "Ge", "Ge", "Ge", "Ge", "Ge", "Ge", "Ge", "Ge", "Ge", "Ge", "Ge", "Ge", "Ge", "Ge", "Ge", "Ge", "Ge", "Ge", "Ge", "Ge", "Ge", "Ge", "Ge", "Ge", "Ge", "Ge", "Ge", "Ge", "Ge", "Ge", "Ge", "Ge", "Ge", "Ge", "Ge", "Ge", "Ge", "Ge", "Ge", "Ge", "Ge", "Ge", "Ge", "Ge", "Ge", "Ge", "Ge", "Ge", "Ge", "Ge", "Ge", "Ge", "Ge", "Ge", "Ge", "Pt", "Pt", "Pt", "Pt", "Ge", "Ge", "Pt", "Ge", "Ge", "Ge", "Pt", "Ge", "Pt", "Ge", "Ge", "Ge", "Pt", "Pt", "Pt", "Ge", "Pt", "Pt", "Pt", "Pt", "Pt", "Pt", "Sn", "Sn", "Sn", "Sn", "Sn", "Pt", "Pt", "Pt", "Pt", "Pt", "Pt", "Pt", "Pt", "Pt", "Pt", "Sn", "Sn", "Sn", "Sn", "Sn", "Pt", "Pt", "Pt", "Pt", "Pt", "Pt", "Pt", "Pt", "Pt", "Pt", "Pt", "Pt", "Pt", "Pt", "Pt"], "cartesian_positions_angstrom": [[1.816, 8.339, -17.166], [1.032, 2.568, -17.102], [-1.462, 5.867, -17.043], [-4.68, 3.554, -16.974], [-3.774, 9.149, -16.964], [-1.07, 8.801, -17.02], [1.336, 5.574, -16.903], [-5.399, 7.806, -15.228], [-3.809, 11.086, -14.876], [-6.713, 5.315, -14.769], [-1.555, 7.158, -14.688], [-0.312, 9.338, -14.734], [-3.802, 6.088, -14.603], [1.7, 7.792, -14.617], [0.59, 5.361, -14.568], [-4.4, 3.729, -14.227], [-1.656, 4.346, -14.269], [-0.895, 2.05, -14.162], [-2.182, 9.616, -13.099], [-4.662, 8.562, -12.903], [-6.399, 4.115, -12.611], [-2.438, 7.234, -12.377], [2.114, 8.476, -12.276], [1.394, 5.955, -12.28], [-4.793, 6.008, -12.102], [-0.461, 4.293, -11.948], [-3.282, 3.988, -11.85], [0.045, 1.88, -11.543], [-4.052, 10.782, -11.382], [0.167, 9.676, -11.188], [-0.038, 7.259, -10.643], [-2.048, 5.863, -10.382], [-2.05, 10.063, -10.052], [-6.072, 6.085, -9.975], [2.232, 6.087, -9.812], [-1.802, 1.992, -9.801], [-2.141, 7.89, -8.734], [-1.982, 4.154, -8.608], [-5.993, 4.03, -8.569], [2.014, 4.029, -8.504], [2.037, 8.056, -8.353], [-3.982, 4.005, -7.153], [-0.121, 8.039, -7.159], [-0.019, 4.062, -7.122], [-4.012, 7.985, -7.105], [-7.942, 4.016, -7.048], [-0.014, 10.035, -5.705], [-4.013, 5.986, -5.684], [-3.996, 10.008, -5.675], [0.006, 2.041, -5.679], [-0.006, 6.057, -5.688], [2.007, 6.02, -4.257], [-2.007, 2.007, -4.257], [-2.007, 6.02, -4.257], [-2.007, 10.033, -4.257], [-6.02, 6.02, -4.257], [2.007, 8.027, -2.838], [-2.007, 4.013, -2.838], [-2.007, 8.027, -2.838], [-6.02, 4.013, -2.838], [-6.02, 8.027, -2.838], [-4.013, 8.027, -1.419], [0.0, 0.0, -1.419], [0.0, 4.013, -1.419], [0.0, 8.027, -1.419], [-4.013, 4.013, -1.419], [-4.013, 10.033, 0.0], [0.0, 2.007, 0.0], [0.0, 6.02, 0.0], [0.0, 10.033, 0.0], [-4.013, 6.02, 0.0], [-2.007, 6.02, 1.419], [-2.007, 10.033, 1.419], [-6.02, 6.02, 1.419], [2.007, 6.02, 1.419], [-2.007, 2.007, 1.419], [-2.007, 8.027, 2.838], [-6.02, 4.013, 2.838], [-6.02, 8.027, 2.838], [2.007, 8.027, 2.838], [-2.007, 4.013, 2.838], [0.0, 4.013, 4.257], [0.0, 8.027, 4.257], [-4.013, 4.013, 4.257], [-4.013, 8.027, 4.257], [0.0, 0.0, 4.257], [-0.005, 6.016, 5.748], [-0.066, 10.024, 5.668], [-3.992, 6.026, 5.687], [-4.031, 10.032, 5.659], [0.058, 2.011, 5.702], [-2.036, 2.078, 6.997], [-2.072, 10.081, 7.111], [2.045, 5.932, 7.131], [-5.947, 5.972, 7.17], [-2.041, 6.024, 7.19], [2.221, 8.067, 8.323], [-2.288, 8.095, 8.536], [-2.212, 3.957, 8.562], [-5.93, 3.98, 8.683], [-5.962, 7.952, 8.672], [0.08, 0.74, 9.811], [-0.126, 3.585, 9.791], [-4.042, 8.08, 10.25], [-4.054, 3.338, 10.202], [-0.861, 8.88, 10.412], [-4.379, 10.515, 10.52], [1.389, 7.86, 10.621], [-4.116, 5.636, 11.026], [0.092, 5.779, 10.714], [-1.88, 2.219, 10.999], [-6.235, 6.694, 11.449], [-5.19, 2.728, 12.525], [-2.121, 8.367, 12.564], [-1.59, 5.992, 12.639], [-4.77, 8.285, 12.794], [0.83, 1.119, 12.955], [-3.642, 10.739, 12.888], [-3.31, 4.284, 13.002], [0.753, 4.904, 13.028], [1.924, 7.044, 12.984], [-0.917, 2.788, 13.143], [0.695, 9.068, 13.369], [-1.388, 5.13, 15.031], [-3.788, 8.247, 15.051], [-4.652, 2.761, 15.104], [0.968, 1.901, 15.282], [-4.3, 5.561, 15.136], [-0.964, 7.899, 15.192], [-1.91, 2.106, 15.441], [-3.471, 11.118, 15.479], [1.414, 4.645, 15.515], [-5.385, 7.078, 17.327], [0.145, 6.294, 17.192], [-2.203, 9.448, 17.19], [-0.667, 0.639, 17.323], [-3.012, 3.89, 17.174], [-0.245, 3.456, 17.347], [-2.631, 6.654, 17.146], [2.999, 5.879, 17.274], [0.536, 9.045, 17.312], [-5.79, 4.289, 17.201], [1.389, 4.655, 19.287], [-1.028, 7.885, 19.332], [-3.439, 11.061, 19.327], [-1.879, 2.26, 19.299], [-4.211, 5.473, 19.315], [1.037, 1.786, 19.28], [-1.479, 5.123, 19.263], [-3.765, 8.287, 19.304], [1.759, 7.401, 19.309], [-4.68, 2.704, 19.251], [-5.437, 7.136, 21.319], [0.183, 6.227, 21.366], [-2.246, 9.45, 21.408], [-0.676, 0.649, 21.31], [-3.001, 3.836, 21.353], [-0.235, 3.477, 21.223], [-2.623, 6.661, 21.395], [2.967, 5.867, 21.483], [0.577, 9.068, 21.349], [-5.858, 4.25, 21.32]]}, "structure_relaxed_in_r2scan": {"lattice_angstrom": [[4.013, 8.027, 0.0], [-8.027, 4.013, 0.0], [-2.041, 5.149, 40.261]], "species": ["Sn", "Sn", "Sn", "Sn", "Sn", "Pt", "Pt", "Pt", "Ge", "Pt", "Pt", "Ge", "Ge", "Pt", "Ge", "Pt", "Pt", "Ge", "Pt", "Ge", "Ge", "Ge", "Ge", "Pt", "Pt", "Ge", "Ge", "Pt", "Pt", "Pt", "Ge", "Pt", "Ge", "Ge", "Ge", "Ge", "Ge", "Ge", "Ge", "Ge", "Ge", "Ge", "Ge", "Ge", "Ge", "Ge", "Ge", "Ge", "Ge", "Ge", "Ge", "Ge", "Ge", "Ge", "Ge", "Ge", "Ge", "Ge", "Ge", "Ge", "Ge", "Ge", "Ge", "Ge", "Ge", "Ge", "Ge", "Ge", "Ge", "Ge", "Ge", "Ge", "Ge", "Ge", "Ge", "Ge", "Ge", "Ge", "Ge", "Ge", "Ge", "Ge", "Ge", "Ge", "Ge", "Ge", "Ge", "Ge", "Ge", "Ge", "Ge", "Ge", "Ge", "Ge", "Ge", "Ge", "Ge", "Ge", "Ge", "Ge", "Ge", "Pt", "Pt", "Pt", "Pt", "Ge", "Ge", "Pt", "Ge", "Ge", "Ge", "Pt", "Ge", "Pt", "Ge", "Ge", "Ge", "Pt", "Pt", "Pt", "Ge", "Pt", "Pt", "Pt", "Pt", "Pt", "Pt", "Sn", "Sn", "Sn", "Sn", "Sn", "Pt", "Pt", "Pt", "Pt", "Pt", "Pt", "Pt", "Pt", "Pt", "Pt", "Sn", "Sn", "Sn", "Sn", "Sn", "Pt", "Pt", "Pt", "Pt", "Pt", "Pt", "Pt", "Pt", "Pt", "Pt", "Pt", "Pt", "Pt", "Pt", "Pt"], "cartesian_positions_angstrom": [[1.824, 8.368, -17.132], [1.056, 2.623, -17.089], [-1.464, 5.954, -17.057], [-4.668, 3.588, -16.951], [-3.786, 9.145, -16.918], [-1.082, 8.849, -17.007], [1.31, 5.567, -16.9], [-5.417, 7.861, -15.154], [-3.835, 11.086, -14.816], [-6.712, 5.264, -14.815], [-1.643, 7.199, -14.708], [-0.334, 9.341, -14.7], [-3.869, 6.089, -14.607], [1.72, 7.867, -14.563], [0.488, 5.458, -14.585], [-4.421, 3.751, -14.187], [-1.681, 4.33, -14.216], [-0.858, 2.065, -14.148], [-2.159, 9.594, -13.022], [-4.669, 8.579, -12.824], [-6.429, 4.125, -12.593], [-2.477, 7.178, -12.374], [2.147, 8.466, -12.224], [1.313, 5.925, -12.305], [-4.801, 6.014, -12.101], [-0.472, 4.267, -11.98], [-3.33, 4.0, -11.781], [0.027, 1.902, -11.514], [-4.108, 10.73, -11.4], [0.214, 9.672, -11.136], [-0.062, 7.26, -10.694], [-2.03, 5.868, -10.348], [-2.052, 10.038, -10.077], [-6.098, 6.092, -9.967], [2.194, 6.075, -9.8], [-1.781, 2.002, -9.76], [-2.093, 7.892, -8.704], [-1.992, 4.164, -8.576], [-5.996, 4.029, -8.579], [2.0, 4.021, -8.494], [2.034, 8.054, -8.334], [-3.996, 4.005, -7.137], [-0.109, 8.04, -7.128], [-0.026, 4.052, -7.096], [-4.007, 7.976, -7.111], [-7.934, 3.998, -7.043], [-0.013, 10.038, -5.694], [-4.016, 5.992, -5.678], [-3.99, 9.998, -5.675], [0.005, 2.03, -5.676], [-0.005, 6.048, -5.676], [2.007, 6.02, -4.257], [-2.007, 2.007, -4.257], [-2.007, 6.02, -4.257], [-2.007, 10.033, -4.257], [-6.02, 6.02, -4.257], [2.007, 8.027, -2.838], [-2.007, 4.013, -2.838], [-2.007, 8.027, -2.838], [-6.02, 4.013, -2.838], [-6.02, 8.027, -2.838], [-4.013, 8.027, -1.419], [0.0, 0.0, -1.419], [0.0, 4.013, -1.419], [0.0, 8.027, -1.419], [-4.013, 4.013, -1.419], [-4.013, 10.033, 0.0], [0.0, 2.007, 0.0], [0.0, 6.02, 0.0], [0.0, 10.033, 0.0], [-4.013, 6.02, 0.0], [-2.007, 6.02, 1.419], [-2.007, 10.033, 1.419], [-6.02, 6.02, 1.419], [2.007, 6.02, 1.419], [-2.007, 2.007, 1.419], [-2.007, 8.027, 2.838], [-6.02, 4.013, 2.838], [-6.02, 8.027, 2.838], [2.007, 8.027, 2.838], [-2.007, 4.013, 2.838], [0.0, 4.013, 4.257], [0.0, 8.027, 4.257], [-4.013, 4.013, 4.257], [-4.013, 8.027, 4.257], [0.0, 0.0, 4.257], [0.001, 6.02, 5.737], [-0.04, 10.025, 5.655], [-3.984, 6.024, 5.675], [-4.016, 10.033, 5.652], [0.068, 2.011, 5.688], [-2.011, 2.09, 6.994], [-2.039, 10.096, 7.09], [2.053, 5.961, 7.123], [-5.934, 5.969, 7.145], [-2.028, 6.025, 7.185], [2.248, 8.099, 8.344], [-2.334, 8.114, 8.508], [-2.178, 3.964, 8.572], [-5.934, 3.984, 8.666], [-5.936, 7.965, 8.601], [0.094, 0.717, 9.858], [-0.07, 3.663, 9.783], [-4.066, 8.067, 10.205], [-4.038, 3.331, 10.149], [-0.988, 8.959, 10.53], [-4.48, 10.503, 10.484], [1.281, 8.013, 10.595], [-4.102, 5.591, 11.021], [0.069, 5.854, 10.67], [-1.801, 2.299, 11.002], [-6.203, 6.665, 11.419], [-5.273, 2.728, 12.639], [-2.284, 8.346, 12.577], [-1.648, 5.987, 12.665], [-4.841, 8.304, 12.818], [0.863, 1.139, 12.964], [-3.72, 10.801, 12.835], [-3.325, 4.2, 13.023], [0.693, 4.965, 12.965], [1.873, 7.075, 12.938], [-0.88, 2.799, 13.175], [0.643, 9.093, 13.32], [-1.435, 5.103, 15.059], [-3.843, 8.2, 15.104], [-4.588, 2.683, 15.192], [0.932, 1.892, 15.312], [-4.336, 5.539, 15.099], [-1.013, 7.897, 15.156], [-1.913, 2.063, 15.436], [-3.485, 11.081, 15.449], [1.372, 4.619, 15.457], [-5.405, 7.081, 17.325], [0.123, 6.294, 17.129], [-2.236, 9.428, 17.205], [-0.675, 0.619, 17.332], [-2.978, 3.854, 17.229], [-0.233, 3.454, 17.391], [-2.642, 6.623, 17.163], [2.967, 5.862, 17.238], [0.511, 9.039, 17.346], [-5.775, 4.277, 17.135], [1.382, 4.639, 19.309], [-1.031, 7.862, 19.341], [-3.475, 11.031, 19.32], [-1.882, 2.243, 19.307], [-4.19, 5.465, 19.308], [1.084, 1.725, 19.261], [-1.471, 5.123, 19.294], [-3.781, 8.267, 19.306], [1.74, 7.358, 19.281], [-4.718, 2.745, 19.229], [-5.438, 7.105, 21.318], [0.191, 6.217, 21.371], [-2.235, 9.441, 21.362], [-0.674, 0.642, 21.268], [-3.001, 3.797, 21.371], [-0.232, 3.455, 21.208], [-2.627, 6.638, 21.404], [2.974, 5.844, 21.487], [0.587, 9.058, 21.312], [-5.845, 4.234, 21.319]]}}, {"contact_face": "(100)", "contact_strains_percent": [-0.3, -0.3], "area_angstrom2": 64.4, "formula": "Ge68Pt43Sn12", "electron_barrier_eV": 0.71, "hole_barrier_eV": -0.06, "interface_energy_J_per_m2": -0.08, "rough_electron_barriers_at_the_semiconductors_upper_and_lower_faces_from_the_field_in_its_middle_eV": [0.81, 0.61], "k_mesh": [4, 4, 1], "largest_force_eV_per_angstrom": 0.045, "relaxation_settled": true, "thickest_mixed_layer_angstrom": 2.8, "contact_atoms": 55, "contact_atoms_over_3.6_angstrom_from_the_semiconductors": 25, "structure_from_the_learned_potential": {"lattice_angstrom": [[8.027, 0.0, 0.0], [0.0, 8.027, 0.0], [-0.351, 0.711, 38.161]], "species": ["Sn", "Sn", "Sn", "Sn", "Pt", "Pt", "Pt", "Pt", "Pt", "Pt", "Ge", "Ge", "Pt", "Pt", "Ge", "Ge", "Pt", "Pt", "Pt", "Ge", "Ge", "Ge", "Ge", "Ge", "Ge", "Ge", "Ge", "Ge", "Ge", "Ge", "Ge", "Ge", "Ge", "Ge", "Ge", "Ge", "Ge", "Ge", "Ge", "Ge", "Ge", "Ge", "Ge", "Ge", "Ge", "Ge", "Ge", "Ge", "Ge", "Ge", "Ge", "Ge", "Ge", "Ge", "Ge", "Ge", "Ge", "Ge", "Ge", "Ge", "Ge", "Ge", "Ge", "Ge", "Ge", "Ge", "Ge", "Ge", "Ge", "Ge", "Ge", "Ge", "Ge", "Ge", "Ge", "Ge", "Pt", "Ge", "Ge", "Pt", "Ge", "Pt", "Pt", "Pt", "Ge", "Ge", "Pt", "Ge", "Ge", "Pt", "Pt", "Pt", "Pt", "Pt", "Pt", "Sn", "Sn", "Sn", "Sn", "Pt", "Pt", "Pt", "Pt", "Pt", "Pt", "Pt", "Pt", "Pt", "Sn", "Pt", "Sn", "Pt", "Sn", "Pt", "Sn", "Pt", "Pt", "Pt", "Pt", "Pt", "Pt", "Pt", "Pt"], "cartesian_positions_angstrom": [[5.822, 0.814, -15.114], [5.86, 4.74, -15.02], [1.727, 0.81, -14.982], [1.759, 4.964, -14.883], [3.778, 7.004, -14.864], [3.779, 2.856, -14.78], [-0.117, 3.003, -14.642], [7.73, 6.983, -14.506], [5.386, 6.043, -12.82], [5.891, 2.0, -12.805], [3.852, 0.221, -12.674], [3.837, 3.894, -12.584], [2.547, 6.016, -12.472], [1.839, 1.93, -12.444], [-0.148, 0.308, -12.371], [-0.082, 3.564, -12.242], [-0.087, 5.96, -11.675], [5.87, 4.135, -10.824], [5.871, 7.951, -10.807], [4.487, 6.052, -10.262], [1.823, 6.001, -10.029], [2.266, 2.008, -10.022], [4.74, 2.03, -10.388], [2.004, 8.027, -8.594], [2.018, 4.002, -8.576], [6.061, 0.637, -8.444], [6.06, 3.403, -8.454], [0.038, 0.06, -7.123], [0.038, 3.961, -7.123], [4.026, 8.064, -7.132], [4.035, 3.984, -7.121], [4.035, 6.027, -5.719], [3.978, 2.008, -5.657], [-0.015, 6.024, -5.732], [0.032, 2.011, -5.642], [6.02, 2.007, -4.257], [6.02, 6.02, -4.257], [2.007, 2.007, -4.257], [2.007, 6.02, -4.257], [6.02, 4.013, -2.838], [6.02, 8.027, -2.838], [2.007, 4.013, -2.838], [2.007, 8.027, -2.838], [0.0, 0.0, -1.419], [0.0, 4.013, -1.419], [4.013, 0.0, -1.419], [4.013, 4.013, -1.419], [0.0, 2.007, 0.0], [0.0, 6.02, 0.0], [4.013, 2.007, 0.0], [4.013, 6.02, 0.0], [2.007, 6.02, 1.419], [2.007, 2.007, 1.419], [6.02, 6.02, 1.419], [6.02, 2.007, 1.419], [2.007, 8.027, 2.838], [2.007, 4.013, 2.838], [6.02, 8.027, 2.838], [6.02, 4.013, 2.838], [4.013, 4.013, 4.257], [4.013, 0.0, 4.257], [8.027, 4.013, 4.257], [8.027, 0.0, 4.257], [3.985, 5.988, 5.663], [3.995, 2.041, 5.656], [8.037, 6.047, 5.73], [8.049, 1.974, 5.72], [5.983, 1.958, 7.072], [5.968, 6.01, 7.089], [2.049, 2.02, 7.165], [2.042, 6.019, 7.178], [5.322, 8.002, 8.431], [6.11, 3.978, 8.473], [2.685, 0.012, 8.522], [1.942, 4.027, 8.664], [4.124, 3.854, 9.898], [7.945, 4.096, 10.106], [7.868, 1.668, 10.351], [0.01, 6.532, 10.355], [6.095, 8.019, 10.73], [4.117, 1.528, 10.859], [1.868, 0.245, 10.815], [4.965, 5.291, 11.737], [1.198, 5.515, 12.373], [3.196, 6.986, 12.59], [7.038, 4.151, 12.625], [0.574, 2.188, 12.649], [3.163, 3.927, 12.79], [7.843, 7.789, 12.843], [3.334, 1.502, 13.189], [5.447, 7.519, 13.392], [7.332, 3.512, 15.021], [3.3, 7.481, 15.175], [3.526, 3.559, 15.203], [7.534, 7.548, 15.28], [1.382, 5.504, 15.118], [5.436, 1.567, 15.135], [5.442, 5.51, 15.183], [1.398, 1.525, 15.208], [1.403, 3.517, 17.086], [3.457, 1.51, 17.207], [1.433, 7.531, 17.225], [3.435, 5.521, 17.15], [5.455, 3.505, 17.302], [7.425, 1.536, 17.23], [5.439, 7.544, 17.191], [7.43, 5.486, 17.17], [3.344, 3.574, 19.213], [1.435, 1.529, 19.19], [3.419, 7.47, 19.222], [1.424, 5.529, 19.223], [7.534, 3.533, 19.254], [5.434, 1.488, 19.22], [7.47, 7.499, 19.228], [5.442, 5.543, 19.206], [1.435, 3.552, 21.352], [3.417, 1.541, 21.176], [1.42, 7.543, 21.278], [3.427, 5.541, 21.33], [5.439, 3.529, 21.179], [7.463, 1.514, 21.252], [5.449, 7.506, 21.244], [7.47, 5.544, 21.291]]}, "structure_relaxed_in_r2scan": {"lattice_angstrom": [[8.027, 0.0, 0.0], [0.0, 8.027, 0.0], [-0.37, 0.823, 38.142]], "species": ["Sn", "Sn", "Sn", "Sn", "Pt", "Pt", "Pt", "Pt", "Pt", "Pt", "Ge", "Ge", "Pt", "Pt", "Ge", "Ge", "Pt", "Pt", "Pt", "Ge", "Ge", "Ge", "Ge", "Ge", "Ge", "Ge", "Ge", "Ge", "Ge", "Ge", "Ge", "Ge", "Ge", "Ge", "Ge", "Ge", "Ge", "Ge", "Ge", "Ge", "Ge", "Ge", "Ge", "Ge", "Ge", "Ge", "Ge", "Ge", "Ge", "Ge", "Ge", "Ge", "Ge", "Ge", "Ge", "Ge", "Ge", "Ge", "Ge", "Ge", "Ge", "Ge", "Ge", "Ge", "Ge", "Ge", "Ge", "Ge", "Ge", "Ge", "Ge", "Ge", "Ge", "Ge", "Ge", "Ge", "Pt", "Ge", "Ge", "Pt", "Ge", "Pt", "Pt", "Pt", "Ge", "Ge", "Pt", "Ge", "Ge", "Pt", "Pt", "Pt", "Pt", "Pt", "Pt", "Sn", "Sn", "Sn", "Sn", "Pt", "Pt", "Pt", "Pt", "Pt", "Pt", "Pt", "Pt", "Pt", "Sn", "Pt", "Sn", "Pt", "Sn", "Pt", "Sn", "Pt", "Pt", "Pt", "Pt", "Pt", "Pt", "Pt", "Pt"], "cartesian_positions_angstrom": [[5.808, 0.731, -15.072], [5.858, 4.715, -14.973], [1.75, 0.746, -14.965], [1.778, 4.937, -14.754], [3.784, 6.929, -14.857], [3.774, 2.83, -14.758], [-0.102, 2.953, -14.689], [7.744, 6.901, -14.595], [5.431, 6.058, -12.77], [5.853, 1.999, -12.803], [3.799, 0.195, -12.686], [3.894, 3.88, -12.565], [2.648, 5.987, -12.291], [1.767, 1.948, -12.496], [-0.155, 0.281, -12.46], [-0.113, 3.562, -12.292], [-0.064, 5.962, -11.72], [5.907, 4.13, -10.796], [5.986, 7.955, -10.762], [4.519, 6.086, -10.315], [1.689, 6.014, -9.996], [2.26, 2.011, -10.078], [4.756, 1.998, -10.446], [2.013, 8.047, -8.61], [2.028, 3.995, -8.594], [6.064, 0.661, -8.415], [6.044, 3.367, -8.431], [0.054, 0.07, -7.116], [0.044, 3.959, -7.133], [4.029, 8.07, -7.132], [4.034, 3.985, -7.119], [4.031, 6.028, -5.718], [3.972, 2.01, -5.66], [-0.015, 6.023, -5.737], [0.028, 2.017, -5.639], [6.02, 2.007, -4.257], [6.02, 6.02, -4.257], [2.007, 2.007, -4.257], [2.007, 6.02, -4.257], [6.02, 4.013, -2.838], [6.02, 8.027, -2.838], [2.007, 4.013, -2.838], [2.007, 8.027, -2.838], [0.0, 0.0, -1.419], [0.0, 4.013, -1.419], [4.013, 0.0, -1.419], [4.013, 4.013, -1.419], [0.0, 2.007, 0.0], [0.0, 6.02, 0.0], [4.013, 2.007, 0.0], [4.013, 6.02, 0.0], [2.007, 6.02, 1.419], [2.007, 2.007, 1.419], [6.02, 6.02, 1.419], [6.02, 2.007, 1.419], [2.007, 8.027, 2.838], [2.007, 4.013, 2.838], [6.02, 8.027, 2.838], [6.02, 4.013, 2.838], [4.013, 4.013, 4.257], [4.013, 0.0, 4.257], [8.027, 4.013, 4.257], [8.027, 0.0, 4.257], [4.018, 5.995, 5.661], [3.995, 2.039, 5.644], [8.05, 6.052, 5.73], [8.057, 1.979, 5.722], [5.981, 1.977, 7.058], [5.997, 6.036, 7.114], [2.067, 2.019, 7.167], [2.066, 6.021, 7.164], [5.315, 8.043, 8.428], [6.102, 3.983, 8.472], [2.699, 0.007, 8.518], [1.986, 4.037, 8.646], [4.142, 3.847, 9.939], [7.974, 4.112, 10.058], [7.905, 1.701, 10.363], [0.022, 6.574, 10.333], [6.115, 8.085, 10.744], [4.131, 1.546, 10.873], [1.9, 0.274, 10.824], [4.888, 5.253, 11.859], [1.191, 5.503, 12.314], [3.156, 7.011, 12.634], [7.047, 4.108, 12.585], [0.511, 2.082, 12.7], [3.069, 3.911, 12.804], [7.818, 7.69, 12.843], [3.285, 1.507, 13.201], [5.421, 7.538, 13.381], [7.339, 3.529, 15.021], [3.28, 7.47, 15.171], [3.518, 3.548, 15.189], [7.518, 7.473, 15.287], [1.349, 5.468, 15.086], [5.424, 1.565, 15.133], [5.442, 5.486, 15.117], [1.37, 1.494, 15.23], [1.395, 3.489, 17.1], [3.454, 1.491, 17.247], [1.425, 7.519, 17.222], [3.43, 5.497, 17.106], [5.438, 3.492, 17.314], [7.397, 1.53, 17.186], [5.423, 7.513, 17.189], [7.407, 5.45, 17.213], [3.32, 3.602, 19.233], [1.417, 1.514, 19.197], [3.401, 7.422, 19.227], [1.394, 5.523, 19.202], [7.537, 3.488, 19.278], [5.432, 1.499, 19.208], [7.454, 7.517, 19.213], [5.431, 5.513, 19.211], [1.433, 3.586, 21.363], [3.405, 1.545, 21.152], [1.397, 7.532, 21.279], [3.423, 5.562, 21.337], [5.431, 3.531, 21.211], [7.45, 1.518, 21.264], [5.44, 7.526, 21.199], [7.453, 5.556, 21.271]]}}, {"contact_face": "(110)", "contact_strains_percent": [-0.3, -6.0], "area_angstrom2": 64.4, "formula": "Ge63Pt42Sn12", "electron_barrier_eV": 0.74, "hole_barrier_eV": -0.08, "interface_energy_J_per_m2": -0.03, "rough_electron_barriers_at_the_semiconductors_upper_and_lower_faces_from_the_field_in_its_middle_eV": [0.86, 0.62], "k_mesh": [6, 2, 1], "largest_force_eV_per_angstrom": 0.091, "relaxation_settled": true, "thickest_mixed_layer_angstrom": 3.8, "contact_atoms": 54, "contact_atoms_over_3.6_angstrom_from_the_semiconductors": 22, "structure_from_the_learned_potential": {"lattice_angstrom": [[4.013, 4.013, 0.0], [-8.027, 8.027, 0.0], [-3.591, 3.976, 36.297]], "species": ["Pt", "Pt", "Pt", "Pt", "Pt", "Pt", "Sn", "Sn", "Pt", "Sn", "Ge", "Pt", "Ge", "Pt", "Pt", "Pt", "Pt", "Ge", "Pt", "Pt", "Ge", "Ge", "Ge", "Ge", "Pt", "Ge", "Ge", "Ge", "Ge", "Ge", "Ge", "Ge", "Ge", "Ge", "Ge", "Ge", "Ge", "Ge", "Ge", "Ge", "Ge", "Ge", "Ge", "Ge", "Ge", "Ge", "Ge", "Ge", "Ge", "Ge", "Ge", "Ge", "Ge", "Ge", "Ge", "Ge", "Ge", "Ge", "Ge", "Ge", "Ge", "Ge", "Ge", "Ge", "Ge", "Ge", "Ge", "Ge", "Ge", "Ge", "Ge", "Ge", "Ge", "Ge", "Ge", "Pt", "Pt", "Ge", "Ge", "Ge", "Ge", "Pt", "Pt", "Pt", "Pt", "Pt", "Pt", "Ge", "Ge", "Pt", "Sn", "Sn", "Sn", "Pt", "Pt", "Pt", "Pt", "Pt", "Pt", "Sn", "Sn", "Sn", "Pt", "Pt", "Pt", "Pt", "Pt", "Pt", "Pt", "Pt", "Pt", "Sn", "Sn", "Sn", "Pt", "Pt", "Pt"], "cartesian_positions_angstrom": [[1.135, 3.364, -14.324], [3.214, 5.354, -14.352], [-1.752, 6.206, -14.239], [0.321, 8.245, -14.537], [-2.238, 10.58, -14.416], [-4.263, 8.44, -13.951], [-6.564, 9.038, -12.775], [-1.285, 3.809, -13.078], [0.767, 6.015, -12.995], [-3.706, 6.365, -12.348], [2.28, 4.106, -12.276], [-1.103, 8.086, -12.176], [-3.088, 9.757, -12.266], [-3.893, 11.637, -10.872], [1.608, 1.999, -10.148], [0.123, 4.21, -10.906], [2.724, 5.887, -10.079], [0.451, 6.691, -10.62], [-1.76, 10.057, -10.203], [-1.936, 6.215, -10.275], [-6.045, 8.036, -8.785], [2.162, 3.909, -8.686], [-2.24, 8.095, -8.789], [-1.458, 4.022, -8.912], [0.233, 8.664, -9.15], [-7.926, 7.986, -7.167], [0.187, 4.002, -7.122], [-4.109, 8.066, -7.181], [-0.321, 8.016, -6.932], [0.01, 1.976, -5.726], [0.004, 5.966, -5.674], [-4.025, 6.072, -5.688], [-4.009, 10.034, -5.703], [-2.007, 10.033, -4.257], [2.007, 2.007, -4.257], [2.007, 6.02, -4.257], [-2.007, 6.02, -4.257], [-6.02, 8.027, -2.838], [2.007, 4.013, -2.838], [-2.007, 4.013, -2.838], [-2.007, 8.027, -2.838], [0.0, 8.027, -1.419], [-4.013, 8.027, -1.419], [4.013, 4.013, -1.419], [0.0, 4.013, -1.419], [-4.013, 6.02, 0.0], [-4.013, 10.033, 0.0], [0.0, 2.007, 0.0], [0.0, 6.02, 0.0], [2.007, 6.02, 1.419], [-2.007, 6.02, 1.419], [-2.007, 10.033, 1.419], [2.007, 2.007, 1.419], [-2.007, 4.013, 2.838], [-2.007, 8.027, 2.838], [-6.02, 8.027, 2.838], [2.007, 4.013, 2.838], [4.013, 4.013, 4.257], [0.0, 4.013, 4.257], [0.0, 8.027, 4.257], [-4.013, 8.027, 4.257], [0.022, 2.003, 5.653], [0.02, 6.022, 5.714], [-4.035, 6.019, 5.672], [-4.052, 10.032, 5.715], [-2.036, 5.997, 7.086], [-6.034, 6.021, 7.099], [-1.922, 2.012, 7.112], [1.944, 1.99, 7.167], [-1.931, 8.006, 8.503], [1.941, 4.046, 8.564], [-5.957, 7.968, 8.59], [-1.988, 4.019, 8.588], [-4.04, 11.761, 9.929], [-0.013, 4.997, 9.934], [-3.95, 8.2, 9.932], [0.081, 7.589, 10.021], [-3.609, 5.964, 10.726], [-1.991, 8.633, 11.392], [-2.239, 2.818, 11.742], [1.415, 2.389, 11.8], [-4.163, 10.162, 11.844], [-0.576, 1.016, 11.922], [-1.474, 6.364, 12.079], [0.618, 4.612, 12.371], [-5.378, 6.785, 12.414], [-1.808, 4.179, 13.717], [-3.314, 6.285, 13.749], [-5.644, 8.852, 13.79], [0.494, 2.413, 14.278], [-0.108, 7.009, 14.384], [-2.785, 9.845, 14.443], [2.562, 4.454, 14.487], [-2.448, 7.514, 15.71], [0.167, 4.776, 15.794], [-5.063, 10.106, 15.873], [-4.395, 5.415, 15.841], [-7.07, 8.092, 15.93], [-1.784, 2.719, 16.014], [-2.146, 5.114, 17.359], [-4.729, 7.713, 17.412], [0.551, 2.415, 17.411], [-0.181, 7.08, 17.39], [-2.729, 9.743, 17.453], [2.513, 4.378, 17.444], [-1.865, 2.751, 18.91], [-4.414, 5.345, 18.987], [-7.123, 8.111, 18.879], [0.138, 4.767, 18.845], [-2.439, 7.384, 18.965], [-5.097, 10.078, 18.893], [-0.093, 6.973, 20.527], [-2.808, 9.784, 20.42], [2.474, 4.362, 20.331], [-2.027, 5.03, 20.524], [-4.792, 7.787, 20.408], [0.529, 2.476, 20.311]]}, "structure_relaxed_in_r2scan": {"lattice_angstrom": [[4.013, 4.013, 0.0], [-8.027, 8.027, 0.0], [-3.54, 3.919, 36.375]], "species": ["Pt", "Pt", "Pt", "Pt", "Pt", "Pt", "Sn", "Sn", "Pt", "Sn", "Ge", "Pt", "Ge", "Pt", "Pt", "Pt", "Pt", "Ge", "Pt", "Pt", "Ge", "Ge", "Ge", "Ge", "Pt", "Ge", "Ge", "Ge", "Ge", "Ge", "Ge", "Ge", "Ge", "Ge", "Ge", "Ge", "Ge", "Ge", "Ge", "Ge", "Ge", "Ge", "Ge", "Ge", "Ge", "Ge", "Ge", "Ge", "Ge", "Ge", "Ge", "Ge", "Ge", "Ge", "Ge", "Ge", "Ge", "Ge", "Ge", "Ge", "Ge", "Ge", "Ge", "Ge", "Ge", "Ge", "Ge", "Ge", "Ge", "Ge", "Ge", "Ge", "Ge", "Ge", "Ge", "Pt", "Pt", "Ge", "Ge", "Ge", "Ge", "Pt", "Pt", "Pt", "Pt", "Pt", "Pt", "Ge", "Ge", "Pt", "Sn", "Sn", "Sn", "Pt", "Pt", "Pt", "Pt", "Pt", "Pt", "Sn", "Sn", "Sn", "Pt", "Pt", "Pt", "Pt", "Pt", "Pt", "Pt", "Pt", "Pt", "Sn", "Sn", "Sn", "Pt", "Pt", "Pt"], "cartesian_positions_angstrom": [[1.105, 3.438, -14.334], [3.215, 5.392, -14.36], [-1.834, 6.222, -14.167], [0.235, 8.261, -14.576], [-2.329, 10.643, -14.478], [-4.343, 8.415, -13.896], [-6.599, 9.076, -12.785], [-1.316, 3.861, -13.084], [0.754, 6.056, -13.007], [-3.714, 6.423, -12.224], [2.276, 4.168, -12.304], [-1.028, 8.071, -12.142], [-3.062, 9.746, -12.336], [-3.914, 11.606, -10.93], [1.692, 1.923, -10.192], [0.134, 4.131, -10.902], [2.714, 5.846, -10.036], [0.485, 6.606, -10.581], [-1.796, 10.053, -10.224], [-1.894, 6.219, -10.209], [-6.062, 8.0, -8.756], [2.142, 3.835, -8.66], [-2.264, 8.141, -8.76], [-1.441, 3.998, -8.903], [0.238, 8.615, -9.215], [-7.95, 7.98, -7.15], [0.172, 3.986, -7.096], [-4.105, 8.038, -7.142], [-0.349, 8.044, -6.95], [0.008, 1.963, -5.706], [0.013, 5.985, -5.688], [-4.017, 6.059, -5.67], [-4.009, 10.028, -5.686], [-2.007, 10.033, -4.257], [2.007, 2.007, -4.257], [2.007, 6.02, -4.257], [-2.007, 6.02, -4.257], [-6.02, 8.027, -2.838], [2.007, 4.013, -2.838], [-2.007, 4.013, -2.838], [-2.007, 8.027, -2.838], [0.0, 8.027, -1.419], [-4.013, 8.027, -1.419], [4.013, 4.013, -1.419], [0.0, 4.013, -1.419], [-4.013, 6.02, 0.0], [-4.013, 10.033, 0.0], [0.0, 2.007, 0.0], [0.0, 6.02, 0.0], [2.007, 6.02, 1.419], [-2.007, 6.02, 1.419], [-2.007, 10.033, 1.419], [2.007, 2.007, 1.419], [-2.007, 4.013, 2.838], [-2.007, 8.027, 2.838], [-6.02, 8.027, 2.838], [2.007, 4.013, 2.838], [4.013, 4.013, 4.257], [0.0, 4.013, 4.257], [0.0, 8.027, 4.257], [-4.013, 8.027, 4.257], [0.021, 2.004, 5.64], [0.015, 6.025, 5.703], [-4.033, 6.015, 5.667], [-4.049, 10.035, 5.705], [-2.036, 5.975, 7.093], [-6.037, 6.017, 7.099], [-1.925, 2.016, 7.078], [1.952, 1.992, 7.144], [-1.954, 7.99, 8.496], [1.959, 4.058, 8.521], [-5.945, 7.977, 8.572], [-1.976, 3.984, 8.584], [-4.041, 11.833, 9.913], [0.018, 4.967, 9.897], [-3.971, 8.2, 9.975], [0.055, 7.593, 9.994], [-3.572, 5.94, 10.665], [-1.951, 8.678, 11.371], [-2.278, 2.841, 11.69], [1.413, 2.359, 11.768], [-4.162, 10.21, 11.805], [-0.614, 1.035, 11.899], [-1.491, 6.375, 12.024], [0.593, 4.577, 12.332], [-5.351, 6.823, 12.389], [-1.821, 4.184, 13.72], [-3.321, 6.276, 13.71], [-5.665, 8.865, 13.778], [0.459, 2.374, 14.283], [-0.117, 6.981, 14.299], [-2.759, 9.875, 14.407], [2.533, 4.45, 14.444], [-2.42, 7.527, 15.627], [0.169, 4.79, 15.764], [-5.031, 10.122, 15.814], [-4.384, 5.39, 15.788], [-7.075, 8.121, 15.949], [-1.79, 2.736, 16.009], [-2.166, 5.119, 17.378], [-4.722, 7.696, 17.361], [0.541, 2.421, 17.436], [-0.202, 7.068, 17.388], [-2.715, 9.752, 17.418], [2.496, 4.37, 17.464], [-1.85, 2.793, 18.93], [-4.456, 5.311, 19.019], [-7.124, 8.112, 18.895], [0.144, 4.776, 18.879], [-2.499, 7.388, 18.935], [-5.07, 10.047, 18.884], [-0.089, 6.992, 20.521], [-2.803, 9.784, 20.439], [2.468, 4.358, 20.366], [-2.001, 5.081, 20.562], [-4.798, 7.786, 20.46], [0.555, 2.468, 20.372]]}}], "notes_on_the_results": {"notes": ["the chemical potentials given are in the middle of the range that the two crystals allow; the search could add or remove atoms at those, as if from a reservoir, and the interface energy includes what that gained; had the two crystals been their only source, with pure elements left over, the same cells would give about 0.1 J/m², or less if those elements reacted in turn", "at hole barriers under 0.02 eV the Fermi level is inside r²SCAN's own valence band, whose holes may hold the barrier up", "in all of its cells the two crystals have mixed, so the interface isn't abrupt: the barrier there is that of the mixed layer found, and not of the contact's own crystal and face, and the interface energy includes the heat of that reaction, as far as this thin cell and short search let it go"]}, "run_times": ["structure search with the learned potential PET-MAD, 3 runs (117 to 162 atoms): 523 to 872 s each on 16 vCPUs (AMD EPYC).", "r²SCAN relaxation in our DFT code, 3 runs (117 to 162 atoms): 160 to 596 s each on 16 vCPUs (AMD EPYC, Intel Xeon).", "r²SCAN single point in our DFT code (162 atoms): 388 s on 60 vCPUs (AMD EPYC).", "r²SCAN single point in our DFT code, 2 runs (117 to 123 atoms): 124 to 210 s each on 16 vCPUs (AMD EPYC)."]}